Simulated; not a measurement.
{"formula": "ScTaO4", "space_group": "Pnc2", "property": "point defect", "of": {"defect": "Ta on Sc's site"}, "method": {"name": "DD-RSH-CAM supercell at one k-point, with the atoms held where r²SCAN left them after a search in PBEsol, and corrected for its size", "program": "VASP 6.6.1, with our DFT code for the band gap and the permittivities, and pydefect 0.10.1 for the correction"}, "notes": ["Charges from +2 to −2 were calculated, in a supercell of 96 atoms whose images lie 11.1 Å apart. There, at one mean-value k-point, away from Γ, VASP relaxed 19 defect structures with PBEsol, and then, with r²SCAN, the best at each charge that the defect held. A relaxation stops, often at its first step in the second functional, once it is predicted to gain under 4 meV more in the first or 8 meV in the second, and that gain is counted. One that runs out of steps may have up to 50 meV left. The size correction (after Kumagai and Oba) uses a static permittivity of 21 to 27 by axis.", "VASP then ran DD-RSH-CAM on six of the defect's structures and on the perfect cell, with the atoms held. Those are the states that were stable in r²SCAN or might become so, with any other spin that lay lowest in PBEsol but that neither of the two could hold, and the hybrid hasn't tested any other charge. The valence-band top is the perfect cell's highest level, moved by r²SCAN's step from its k-point to the true top, and the gap of 6.4 eV is DD-RSH-CAM's by our DFT code. These values leave out spin–orbit coupling, which narrows the ground state's gap by 0.02 eV. DD-RSH-CAM's share of exact exchange falls from 100% at short range to 21% at long range, which is the inverse of the crystal's electronic permittivity, and is half way between at 0.3 Å. Where a band edge is made of d levels whose shell isn't full, DD-RSH-CAM's gap can be far too wide: by 1 to 3 eV in the monoxides from MnO to NiO (Liu et al., 2020, J. Phys.: Condens. Matter 32, 015502). In our tests it is 0.7 eV too wide in TiO₂, whose shell is empty, and in LiCoO₂, whose cobalt has no moment, it is 6.5 eV where HSE06 gives 4.2.", "Where Ta has a partly filled d or f shell, its levels are less sure, since its structures and spins come from semilocal functionals, and a hybrid too can misplace such a shell.", "Each charge's spin was chosen at a k-point that splits degenerate levels, and in PBEsol unless another came close there, so a higher one may be the true one. Only the nearest neighbours are listed, so longer bonds may be left out.", "The remaining notes are on the crystal's structure and ground state.", "In a wide-gap oxide of Ti, V, Nb, Ta, Mo or W, the gap in r²SCAN is typically 0 to 15% below the measured edge of absorption, by our tests."], "caution": "Some of these results are doubtful; see the notes after them.", "values": {"host_band_gap_eV": 6.36, "stable_charges": null, "transition_levels": [{"charges": "+2/+1", "above_valence_band_eV": 5.0, "below_conduction_band_eV": 1.35}, {"charges": "+1/-1", "above_valence_band_eV": null, "below_conduction_band_eV": null}, {"charges": "-1/-2", "above_valence_band_eV": 5.77, "below_conduction_band_eV": 0.59}]}, "structure": {"cell": {"a": 5.141, "b": 4.781, "c": 5.686}, "sites": [["Sc", "2a", 0, 0, 0], ["Ta", "2b", 0.5, 0, 0.354], ["O", "4c", 0.1862, 0.212, 0.2857], ["O", "4c", 0.342, 0.738, 0.5638]], "relaxed_in": "r²SCAN", "starting_structure": "a calculated one from the Alexandria database"}, "ground_state": {"method": "r²SCAN", "program": "our DFT code", "energy_above_hull_meV_per_atom": 17, "magnetic_order": "none"}, "notes_on_the_results": {"notes": ["At a charge of 0 it was run only without spin, between two states that have spin. So a lower state there may have been missed, and the level that skips it isn't settled.", "As the Fermi level rises through the gap, the defect's charge seems to go from +2 to +1, then −1, then −2. (+2/+1) lies 5.00 eV above the valence-band top and 1.35 eV below the conduction-band bottom. (+1/−1) isn't settled, and came out 5.61 eV above the valence-band top and 0.74 eV below the conduction-band bottom. It takes more than one electron at once, but there the charge 0 lies 0.07 eV higher, so near that a negative U isn't shown. (−1/−2) lies 5.77 eV above the valence-band top and 0.59 eV below the conduction-band bottom.", "Counting from the valence-band top, the study from r²SCAN's energies, in HSE06's gap of 5.2 eV, has (+2/+1) at 4.31 eV; (+1/−1) unsettled at 4.87 eV; (−1/−2) at 4.91 eV. That puts (+2/+1) 0.93 eV and (−1/−2) 0.33 eV below HSE06's conduction-band bottom. That study's energy at a charge of +1 isn't plain r²SCAN's, whose self-interaction tends to spread a carrier. The trapped electron's energy is taken from its orbital, as calculated in the same structure without that carrier.", "At a charge of +2, it has 6 O at 1.94 to 2.06 Å, where Sc had 6 O at 2.07 to 2.14 Å. At a charge of +1, with one unpaired electron and 81% of the atoms' spin on one Ta, it has 6 O at 1.95 to 2.09 Å, where Sc had 6 O at 2.07 to 2.14 Å. At a charge of −1, with one unpaired electron and 77% of the atoms' spin on three Ta, it has 6 O at 2.03 to 2.20 Å, where Sc had 6 O at 2.07 to 2.14 Å, and lies 0.3 Å off the site. At a charge of −2, it has 6 O at 2.01 to 2.24 Å, where Sc had 6 O at 2.07 to 2.14 Å, and lies 0.3 Å off the site.", "At a charge of −2, DD-RSH-CAM leaves a force of 1.1 eV/Å, net of any in the perfect cell, on an atom, so that state might gain up to some tenths of an eV by relaxing. With self-interaction taken out, the study in r²SCAN traps an electron 0.93 eV from the conduction-band bottom, at a charge of +1. Methods can differ by half an eV or more on such a carrier, even on one structure.", "In the study in r²SCAN, the last electron at a charge of −2 is bound hardly more deeply, if at all, than one that traps itself in the perfect crystal, which gains 0.30 eV with its self-interaction avoided. So it may belong or pass to the host, and that charge may not be stable.", "The remaining notes are on the crystal's structure and ground state.", "The crystal lies 17 meV per atom above another structure of this formula, one from the Materials Project in space group P2/c."], "on_the_method": {"known_error": "This sort of defect wasn't checked systematically, but donors' levels deeper than 0.1 eV were 0.4 eV from measured ones on average, and anion vacancies' 0.2 eV."}}, "run_times": {"this_property": ["Our DFT code, r²SCAN DFPT permittivity and Born charges with their ground state (12 atoms, 72 k-points, further k-points of its own for the field's response): 8 s on 16 vCPUs (AMD EPYC).", "Our DFT code, RPA@r²SCAN dielectric matrix at one q-point with its ground state (12 atoms, 4 k-points, 1,254 empty bands, 150 eV screening cutoff): 62 s on 16 vCPUs (Intel Xeon).", "Our DFT code, DD-RSH-CAM single point (12 atoms, 36 k-points): 36 s on 16 vCPUs (Intel Xeon).", "Our DFT code, DD-RSH-CAM's screened stand-in single point with band energies (12 atoms, 36 k-points, bands at 1 k-point): 32 s on 16 vCPUs (Intel Xeon).", "Our DFT code, r²SCAN single point (12 atoms, 72 k-points): 10 s on 4 vCPUs (AMD EPYC).", "Our DFT code, HSE06 single point with band energies (12 atoms, 36 k-points, bands at 1 k-point): 24 s on 16 vCPUs (AMD EPYC).", "Our DFT code, r²SCAN single point with band energies (12 atoms, 128 k-points, bands at 4 k-points): 13 s on 4 vCPUs (AMD EPYC).", "Our DFT code, r²SCAN DFPT Γ-point phonons, permittivity and Born charges with their ground state (12 atoms, 72 k-points, further k-points of its own for the field's response): 25 s on 16 vCPUs (AMD EPYC).", "pydefect, finite-size charge corrections, 30 runs: 2 to 3 s each on 4 vCPUs, summing to 71 s.", "Its runs, timed or not, include those on the perfect crystal, and the semilocal search for the defect's structures."]}}